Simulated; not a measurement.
{"formula": "TiGeO4", "space_group": "I-4m2", "property": "Bader charges", "method": {"name": "r²SCAN, with Bader's analysis of the density", "program": "our DFT code", "known_error": "In our tests on over 100 crystals, our DFT code's and VASP's mean charges of an element differed by 0.01 e in the median, and by about 0.3 e at most, in perchlorates, where our DFT code's match a calculation with all the electrons."}, "notes": ["A Bader charge is not an oxidation state: in a salt it's usually smaller, and in an alloy it also counts how the atoms share the space.", "Our own script averages the atoms' charges, and gives any maximum of the density on a bond between two like atoms of a non-metal or metalloid to those atoms.", "The remaining notes are on the crystal's structure and ground state.", "The gap in r²SCAN is typically 20 to 30% too narrow, by our tests."], "structure": {"cell": {"a": 3.702, "c": 9.611}, "sites": [["Ti", "2a", 0, 0, 0], ["Ge", "2c", 0, 0.5, 0.25], ["O", "4e", 0, 0, 0.2089], ["O", "4f", 0, 0.5, 0.0539]], "relaxed_in": "r²SCAN", "starting_structure": "a calculated one from the Alexandria database"}, "values": {"mean_charges_e": {"Ti": 2.36, "Ge": 2.59, "O": -1.24}, "mean_basin_volumes_Å3": {"Ti": 7.0, "Ge": 6.2, "O": 13.2}}, "ground_state": {"method": "r²SCAN", "program": "our DFT code", "energy_above_hull_meV_per_atom": 57, "magnetic_order": "none"}, "run_times": {"this_property": ["Our DFT code, r²SCAN single point with Bader charges (6 atoms, 576 k-points): 10 s on 4 vCPUs (AMD EPYC)."]}}